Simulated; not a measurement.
{"formula": "MgGaAlO4", "space_group": "P4_122", "property": "spin–orbit splittings at the band edges", "method": {"name": "r²SCAN with spin–orbit coupling", "program": "dft", "known_error": "In our tests on 11 semiconductors with no atom heavier than tellurium, r²SCAN's split-off energies were typically 5% under the measured ones (in Carrier and Wei, arXiv:cond-mat/0403409), while its gaps are usually too narrow, and its spin splittings have had only one test against measurement (Sakano et al., arXiv:1205.3005)."}, "notes": ["The bands, and so the gap, were made self-consistent with spin–orbit coupling, with no atom moved.", "The remaining notes are on the crystal's structure and ground state.", "The gap in r²SCAN is typically 20 to 30% too narrow, by our tests."], "caution": "The crystal's structure or ground state is in some doubt; see the notes after the results.", "values": {"r²SCAN_gap_without_the_coupling_eV": 4.85, "r²SCAN_gap_with_the_coupling_eV": 4.85, "valence_top_at": "Γ", "conduction_bottom_at": "Γ", "valence_spin_splitting_meV": 0, "valence_spin_splitting_coefficient_α_eV_Å": "under 0.05", "conduction_spin_splitting_meV": 0, "conduction_spin_splitting_coefficient_α_eV_Å": "under 0.05"}, "structure": {"cell": {"a": 5.811, "c": 8.202}, "sites": [["Mg", "4c", 0.2501, 0.2501, 0.375], ["Ga", "4a", 0, 0.2557, 0], ["Al", "4b", 0.5, 0.2559, 0], ["O", "8d", 0.0301, 0.258, 0.7579], ["O", "8d", 0.2581, 0.4798, 0.9835]], "relaxed_in": "r²SCAN", "starting_structure": "a calculated one from the Open Quantum Materials Database"}, "ground_state": {"method": "r²SCAN", "program": "dft", "energy_above_hull_meV_per_atom": 30, "magnetic_order": "none"}, "notes_on_the_results": {"notes": ["Without the coupling, neither edge is a threefold level that lies clear of the other bands, so no split-off energy is given.", "Spins at the valence edge: the band's two branches lie within 1 meV of each other. Near Γ they have no splitting that is linear in k, or one with a coefficient under 0.05 eV Å.", "Spins at the conduction edge: the band's two branches lie within 1 meV of each other. Near Γ they have no splitting that is linear in k, or one with a coefficient under 0.05 eV Å.", "The remaining notes are on the crystal's structure and ground state.", "The crystal lies 30 meV per atom above another structure of this formula, one from OQMD in space group P4_122 too but with its atoms arranged differently."]}, "run_times": {"this_property": ["r²SCAN+SOC single point with band energies (28 atoms, 36 k-points, with a search for the band edges over many further k-points): 80 s on 16 vCPUs (AMD EPYC)."]}}